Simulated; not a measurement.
{"formula": "Ti3Mn2Au", "space_group": "P4/mmm", "property": "Mössbauer parameters", "of": {"nucleus": "197Au"}, "method": {"name": "r²SCAN", "program": "dft", "known_error": "Those of linear gold(I) were 11 to 38% too small, and those of square-planar gold(III) up to 1.9 mm/s off, most of all where the measured one is near zero. These runs use the DFT code's usual PAW data, as the ground state did."}, "notes": ["The hyperfine field rests on the calculated magnetic order, leaves out its orbital and dipolar parts, which can be as large, and isn't given as a value. It has hardly been tested at this nucleus, and may be several times off.", "Spin–orbit coupling is left out, which can move the gradients at and beside Au. In our tests it moved some heavy elements' by next to nothing, and Bi's in Bi₂Se₃ by over half.", "The gradients are those of the magnetic state, whose order, uneven filling of the orbitals or slight distortion can give a site a gradient or an asymmetry that the structure's symmetry forbids.", "The line was fitted to shifts from −1.47 to +2.45 mm/s, so one outside that range may be further off.", "The remaining notes are on the crystal's structure and ground state.", "r²SCAN can give a metal moments that are too large, or that the real one lacks, and can choose the wrong order."], "structure": {"cell": {"a": 3.036, "c": 10.021}, "sites": [["Ti", "1a", 0, 0, 0], ["Ti", "2g", 0, 0, 0.313], ["Mn", "2h", 0.5, 0.5, 0.1548], ["Au", "1d", 0.5, 0.5, 0.5]], "relaxed_in": "r²SCAN", "starting_structure": "a calculated one from the Open Quantum Materials Database"}, "values": {"sites": {"Au": {"isomer_shift_mm_per_s": null, "quadrupole_splitting_mm_per_s": -1.71, "Vzz_1e21_V_per_m2": -16.2, "asymmetry": 0, "Vzz_axis": "along c", "contact_hyperfine_field_T": null}}}, "ground_state": {"method": "r²SCAN", "program": "dft", "energy_above_hull_meV_per_atom": null, "magnetic_order": "antiferromagnetic"}, "notes_on_the_results": {"notes": ["The parameters are for atoms at rest. Velocities are for the γ ray of 77.3 keV. The splitting has the sign of eQVzz, for the ground level's tabulated quadrupole moment Q of +547 mb (Stone, IAEA, INDC(NDS)-0833, 2021).", "At Au the isomer shift comes out as +5.06 mm/s.", "At Au the calculation gives a contact hyperfine field of zero.", "By Löwdin's projections in the DFT code, Au's d orbitals hold 9.59 electrons, and dxy + dx²−y² − (dxz + dyz)/2 − dz² is +0.02, with z along the axis of Vzz. These counts move charge from anions to cations, so they compare only between sites with like neighbours, and to about 0.03 electron. A positive imbalance makes Vzz more positive, but uneven p orbitals, which aren't counted, often outweigh it.", "The isomer shift is against a source in Pt, from the density at the nucleus by a straight line that is fitted to the measured shifts of 12 sites. It misses those by nearly a fifth of their range, so the shift isn't given as a value.", "The remaining notes are on the crystal's structure and ground state.", "We don't give the energy above the hull, which is in doubt."]}, "run_times": {"this_property": ["r²SCAN single point with electric field gradients (12 atoms, 1,024 k-points, spin-polarised): 3.4 min on 4 vCPUs (Intel Xeon).", "r²SCAN single point with electric field gradients on a coarser k-mesh as a check (12 atoms, 512 k-points, spin-polarised): 97 s on 4 vCPUs (Intel Xeon).", "r²SCAN single point (12 atoms, 512 k-points, spin-polarised): 32 s on 16 vCPUs (AMD EPYC).", "Together these used 28 vCPU-minutes."]}}